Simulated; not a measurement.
{"formula": "Mg2PN3", "space_group": "Cmc2_1", "property": "point defect", "of": {"defect": "Li on Mg's site"}, "method": {"name": "DD-RSH-CAM supercell at one k-point, with the atoms held where r²SCAN left them after a search in PBEsol, and corrected for its size", "program": "VASP 6.6.1, with our DFT code for the band gap and the permittivities, and pydefect 0.10.1 for the correction", "known_error": "Four deep acceptors' levels were 0.4 to 1.2 eV deeper than measured."}, "notes": ["Charges from +1 to −1 were calculated, in a supercell of 72 atoms whose images lie 9.7 Å apart. There, at one mean-value k-point, away from Γ, VASP relaxed seven defect structures with PBEsol, and then, with r²SCAN, the best at each charge that the defect held. A relaxation stops, often at its first step in the second functional, once it is predicted to gain under 4 meV more in the first or 8 meV in the second, and that gain is counted. One that runs out of steps may have up to 50 meV left. The size correction (after Kumagai and Oba) uses a static permittivity of 7.4 to 12.8 by axis.", "Only the nearest neighbours are listed, so longer bonds may be left out.", "The remaining notes are on the crystal's structure and ground state.", "The gap in r²SCAN is typically 20 to 30% too narrow, by our tests."], "caution": "Some of these results are doubtful; see the notes after them.", "values": {"host_band_gap_eV": 6.02, "stable_charges": [0, -1], "further_charges_may_be_stable": true, "transition_levels": [{"charges": "0/-1", "above_valence_band_eV": 1.0, "below_conduction_band_eV": 5.02}]}, "structure": {"cell": {"a": 9.723, "b": 5.653, "c": 4.708}, "sites": [["Mg", "8b", 0.1633, 0.1662, 0], ["P", "4a", 0, 0.338, 0.478], ["N", "4a", 0, 0.3901, 0.1236], ["N", "8b", 0.1405, 0.1968, 0.5498]], "relaxed_in": "r²SCAN", "starting_structure": "a calculated one from the Materials Project"}, "ground_state": {"method": "r²SCAN", "program": "our DFT code", "energy_above_hull_meV_per_atom": 0, "magnetic_order": "none"}, "notes_on_the_results": {"notes": ["VASP then ran DD-RSH-CAM on two of the defect's structures and on the perfect cell, with the atoms held. Those are the states that were stable in r²SCAN or might become so, and the hybrid hasn't tested any other charge. The valence-band top is the perfect cell's highest level, moved by r²SCAN's step from its k-point to the true top, and the gap of 6.0 eV is DD-RSH-CAM's by our DFT code. DD-RSH-CAM's share of exact exchange falls from 100% at short range to 25% at long range, which is the inverse of the crystal's electronic permittivity, and is half way between at 0.3 Å.", "As the Fermi level rises through the gap, the defect's charge goes from 0 to −1. (0/−1) lies 1.00 eV above the valence-band top and 5.02 eV below the conduction-band bottom. No positive state was found to be stable in the gap (but no starting structure put a second hole into the first one's distortion).", "Counting from the valence-band top, the study from r²SCAN's energies, in HSE06's gap of 5.1 eV, has (0/−1) at 0.68 eV. That puts (0/−1) 4.39 eV below HSE06's conduction-band bottom. That study's energy at a charge of 0 isn't plain r²SCAN's, whose self-interaction tends to spread a carrier. The trapped hole's energy is taken from its orbital, as calculated in the same structure without that carrier.", "At a charge of −1, it has 4 N at 2.10 to 2.15 Å, where Mg had 4 N at 2.07 to 2.14 Å. At a charge of 0, with one unpaired electron and 62% of the atoms' spin on one N, it has 4 N at 2.04 to 2.35 Å, where Mg had 4 N at 2.07 to 2.14 Å.", "At a charge of 0, DD-RSH-CAM leaves a force of 1.2 eV/Å, net of any in the perfect cell, on an atom, so that state might gain up to some tenths of an eV by relaxing. With self-interaction taken out, the study in r²SCAN traps a hole 0.68 eV from the valence-band top, at a charge of 0. Methods can differ by half an eV or more on such a carrier, even on one structure."]}, "run_times": {"this_property": ["Our DFT code, r²SCAN DFPT permittivity and Born charges with their ground state (12 atoms, 72 k-points, further k-points of its own for the field's response): 5 s on 16 vCPUs (AMD EPYC).", "Our DFT code, RPA@r²SCAN dielectric matrix at one q-point with its ground state (12 atoms, 6 k-points, 1,161 empty bands, 150 eV screening cutoff): 40 s on 16 vCPUs (Intel Xeon).", "Our DFT code, DD-RSH-CAM single point (12 atoms, 48 k-points): 19 s on 16 vCPUs (AMD EPYC).", "Our DFT code, DD-RSH-CAM's screened stand-in single point with band energies (12 atoms, 48 k-points, bands at 5 k-points): 27 s on 16 vCPUs (AMD EPYC).", "Our DFT code, r²SCAN single point (12 atoms, 72 k-points): 4 s on 4 vCPUs (AMD EPYC).", "Our DFT code, HSE06 single point with band energies (12 atoms, 48 k-points, bands at 5 k-points): 20 s on 16 vCPUs (AMD EPYC).", "Our DFT code, r²SCAN single point with band energies (12 atoms, 126 k-points, bands at 4 k-points): 8 s on 4 vCPUs (AMD EPYC).", "Our DFT code, r²SCAN DFPT Γ-point phonons, permittivity and Born charges with their ground state (12 atoms, 72 k-points, further k-points of its own for the field's response): 19 s on 16 vCPUs (Intel Xeon).", "pydefect, finite-size charge corrections, 14 runs: 2 to 3 s each on 4 vCPUs, summing to 31 s.", "Its runs, timed or not, include those on the perfect crystal, and the semilocal search for the defect's structures."]}}